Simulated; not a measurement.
{"formula": "Ca2AuSb", "space_group": "Fm-3m", "property": "point defect", "of": {"defect": "interstitial H"}, "method": {"name": "r²SCAN+rVV10 supercell at one k-point, searched from several starting structures in PBEsol, corrected for its size, and set against HSE06's band edges", "program": "VASP 6.6.1, with our DFT code for the band edges and the permittivity, and pydefect 0.10.1 for the correction", "known_error": "Hydrogen's levels were 0.07 eV from measured ones on average in eight semiconductors; formation energies were 0.5 eV off for Schottky and Frenkel pairs, nearly all in halides, and a like calculation of neutral oxygen vacancies was 0.8 eV off."}, "notes": ["H₂ is taken as no richer than at 1000 K and 1 bar, and all else is at 0 K.", "Only its likeliest places were calculated, so a lower one may have been missed. Only the nearest neighbours are listed, so longer bonds may be left out.", "The remaining notes are on the crystal's structure and ground state.", "The ground state's two gaps alone don't show whether spin–orbit coupling has inverted the bands.", "Without spin–orbit coupling, a narrow gap in r²SCAN+rVV10 of a compound of Sb, Te, Hg or Tl can be too wide as well as too narrow.", "With spin–orbit coupling a gap in r²SCAN+rVV10 is usually too narrow, unless the bands are inverted, so it needn't be nearer the real one than the gap without."], "structure": {"cell": {"a": 7.446}, "sites": [["Ca", "8c", 0.25, 0.25, 0.25], ["Au", "4a", 0, 0, 0], ["Sb", "4b", 0.5, 0.5, 0.5]], "relaxed_in": "r²SCAN+rVV10", "starting_structure": "a calculated one from the Open Quantum Materials Database"}, "values": {"host_band_gap_eV": 0.36, "stable_charges": [1, -1], "transition_levels": [{"charges": "+1/-1", "above_valence_band_eV": 0.12, "below_conduction_band_eV": 0.23}], "formation_energy_with_fermi_level_at_valence_band_top_eV": {"+1": 1.29, "0": 1.53, "-1": 1.54}, "formation_energy_with_fermi_level_in_mid_gap_eV": 1.36, "growth_for_these_energies": {"favours_the_defect": "most", "chemical_potentials_from_elements_at_0_K_eV": {"H": -0.78}, "in_equilibrium_with": ["the phases into which the crystal would decompose, in its place", "solid CaAu₂ from the Materials Project", "solid Ca₅AuSb₃ from our own calculations", "solid CaAuSb from OQMD", "solid Ca₅Sb₃H from our own calculations"]}}, "ground_state": {"method": "r²SCAN+rVV10", "program": "our DFT code", "energy_above_hull_meV_per_atom": 43, "magnetic_order": "none"}, "notes_on_the_results": {"notes": ["Charges from +1 to −1 were calculated, in a supercell of 48 atoms whose images lie 10.5 Å apart. There, at one mean-value k-point, away from Γ, VASP relaxed eleven defect structures with PBEsol, and then, with r²SCAN+rVV10, the best at each charge that the defect held. A relaxation stops, often at its first step in the second functional, once it is predicted to gain under 4 meV more in the first or 8 meV in the second, and that gain is counted. One that runs out of steps may have up to 50 meV left. The size correction (after Kumagai and Oba) uses a static permittivity of 47. Across a direct gap of only 0.50 eV that permittivity may be too large, and so the correction too small.", "Aligned by the mean electrostatic potential, HSE06's valence-band top lies 0.06 eV above r²SCAN+rVV10's, and its conduction-band bottom 0.04 eV below r²SCAN+rVV10's, whose gap is 0.46 eV with the supercell's settings. These values leave out spin–orbit coupling, which narrows the ground state's gap by 0.38 eV. Unless it is said below, a deep level stays put while those edges move, so its depth changes by that edge's shift.", "The level (+1/−1) takes more than one electron at once (negative U), and there the charge 0 lies 0.11 eV higher.", "At a charge of +1, it has 1 Au at 1.72 Å. At a charge of −1, it has 1 Au at 1.77 Å.", "These energies put the crystal 43 meV per atom above its competing phases of other formulas, so it is taken as level with them, which narrows the chemical potentials' range or fixes them. From H₂ gas at 1000 K and 1 bar, whatever else that would form, H⁺ costs 1.22 eV with the Fermi level at the valence-band top.", "The remaining notes are on the crystal's structure and ground state.", "Another structure of this formula, one from our own calculations in space group P2_1/m, lies 42 meV per atom below the crystal."]}, "run_times": {"this_property": ["Our DFT code, r²SCAN single point, 2 runs (4 atoms): 5 s (5×5×5 k-mesh) and 6 s (7×7×7 k-mesh) on 4 vCPUs (AMD EPYC).", "Our DFT code, r²SCAN single point with band energies, 4 runs (4 atoms, 6×6×6 k-mesh): from 6 s (bands at 18 k-points) to 7 s (bands at 21 k-points) on 4 vCPUs (AMD EPYC), summing to 26 s.", "Our DFT code, HSE06 single point with band energies (4 atoms, 5×5×5 k-mesh, bands at 3 k-points): 13 s on 16 vCPUs (AMD EPYC).", "Our DFT code, r²SCAN single point with band energies (4 atoms, 6×6×6 k-mesh, bands at 4 k-points): 6 s on 4 vCPUs (Intel Xeon).", "Our DFT code, r²SCAN DFPT Γ-point phonons, permittivity and Born charges with their ground state (4 atoms, 7×7×7 k-mesh, 11×11×11 k-mesh for the density and further k-points of its own for the field's response): 2.2 min on 4 vCPUs (Intel Xeon).", "pydefect, finite-size charge corrections, 11 runs: 2 to 4 s each on 4 vCPUs, summing to 30 s.", "Its runs, timed or not, include those on the perfect crystal, and any on an element, but not those behind its hull of competing phases."]}}